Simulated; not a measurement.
{"formula": "Ca4Ta2O9", "space_group": "P6_3/m", "property": "spin–orbit splittings at the band edges", "method": {"name": "r²SCAN with spin–orbit coupling", "program": "dft", "known_error": "In our tests on 11 semiconductors with no atom heavier than tellurium, r²SCAN's split-off energies were typically 5% under the measured ones (in Carrier and Wei, arXiv:cond-mat/0403409), while its gaps are usually too narrow, and its spin splittings have had only one test against measurement (Sakano et al., arXiv:1205.3005)."}, "notes": ["The bands, and so the gap, were made self-consistent with spin–orbit coupling, with no atom moved.", "The crystal has an inversion, which with time reversal keeps every level twofold, so no band's spins are split.", "The remaining notes are on the crystal's structure and ground state.", "In a wide-gap oxide of Ti, V, Nb, Ta, Mo or W, the gap in r²SCAN is typically 0 to 15% below the measured edge of absorption, by our tests."], "caution": "The crystal's structure or ground state is in some doubt; see the notes after the results.", "structure": {"cell": {"a": 5.655, "c": 15.022}, "sites": [["Ca", "2a", 0, 0, 0.25], ["Ca", "2b", 0, 0, 0], ["Ca", "4f", "1/3", "2/3", 0.1424], ["Ta", "4f", "1/3", "2/3", 0.6499], ["O", "6h", 0.428, 0.0329, 0.25], ["O", "12i", 0.057, 0.3437, 0.598]], "relaxed_in": "r²SCAN", "starting_structure": "a calculated one from the Materials Project"}, "values": {"r²SCAN_gap_without_the_coupling_eV": 5.07, "r²SCAN_gap_with_the_coupling_eV": 5.03, "valence_top_at": "M", "conduction_bottom_at": "Γ", "valence_spin_splitting_meV": 0, "valence_spin_splitting_coefficient_α_eV_Å": 0, "conduction_spin_splitting_meV": 0, "conduction_spin_splitting_coefficient_α_eV_Å": 0}, "ground_state": {"method": "r²SCAN", "program": "dft", "energy_above_hull_meV_per_atom": 34, "magnetic_order": "none"}, "notes_on_the_results": {"notes": ["Without the coupling, neither edge is a threefold level that lies clear of the other bands, so no split-off energy is given.", "The remaining notes are on the crystal's structure and ground state.", "The crystal's relaxation began in space group P-1 with 30 atoms in the primitive cell, and ended within 0.03 Å of the higher symmetry of space group P6_3/m.", "The crystal lies 34 meV per atom above another structure of this formula, one from the Materials Project in space group P2_1/c."]}, "run_times": {"this_property": ["r²SCAN+SOC single point with band energies (30 atoms, 24 k-points, with a search for the band edges over many further k-points): 39 s on 16 vCPUs (AMD EPYC)."]}}